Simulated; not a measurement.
{"formula": "Ti4InAlN2", "space_group": "P-6m2", "property": "electric field gradients and quadrupole couplings", "method": {"name": "r²SCAN", "program": "dft", "known_error": "In our tests on 74 crystals, 83 quadrupole couplings of various elements lay typically 10% from the measured ones, and within 25% four times in five, though small ones can be far off."}, "notes": ["The gradients are for atoms at rest. Vzz is the tensor's principal value of largest size. A coupling is the size of eQVzz/h, for the isotope's tabulated quadrupole moment Q (Stone, IAEA, INDC(NDS)-0833, 2021). A site's number counts its element's sites in the structure's order.", "Spin–orbit coupling is left out, which can move the gradients at and beside In. In our tests it moved some heavy elements' by next to nothing, and Bi's in Bi₂Se₃ by over half."], "caution": "Some of these results are doubtful; see the notes after them.", "values": {"sites": {"Ti1": {"Vzz_1e21_V_per_m2": 1.11, "asymmetry": 0.0, "isotope": "49Ti", "quadrupole_coupling_size_MHz": 6.61, "highest_NQR_line_MHz": 1.42}, "Ti2": {"Vzz_1e21_V_per_m2": 1.7, "asymmetry": 0.0, "isotope": "49Ti", "quadrupole_coupling_size_MHz": 10.1, "highest_NQR_line_MHz": 2.17}, "In": {"Vzz_1e21_V_per_m2": -21.1, "asymmetry": 0.0, "isotope": "115In", "quadrupole_coupling_size_MHz": 395, "highest_NQR_line_MHz": 65.8}, "Al": {"Vzz_1e21_V_per_m2": -4.25, "asymmetry": 0.0, "Vzz_axis": "along c", "isotope": "27Al", "quadrupole_coupling_size_MHz": 15.1, "highest_NQR_line_MHz": 4.52}, "N": {"Vzz_1e21_V_per_m2": 0.1, "asymmetry": 0.0, "isotope": "14N", "quadrupole_coupling_size_MHz": 0.048, "highest_NQR_line_MHz": 0.036}}}, "structure": {"cell": {"a": 3.025, "c": 13.819}, "sites": [["Ti", "2g", 0, 0, 0.3391], ["Ti", "2h", "1/3", "2/3", 0.1739], ["In", "1a", 0, 0, 0], ["Al", "1d", "1/3", "2/3", 0.5], ["N", "2i", "2/3", "1/3", 0.2554]], "relaxed_in": "r²SCAN", "starting_structure": "a calculated one from the Open Quantum Materials Database"}, "ground_state": {"method": "r²SCAN", "program": "dft", "energy_above_hull_meV_per_atom": 6, "magnetic_order": "none"}, "notes_on_the_results": {"notes": ["By Löwdin's projections, Al's p orbital along the axis of Vzz holds 1.06 electrons, and the two across it 0.69 each on average. These counts move charge from anions to cations, so they compare only between sites with like neighbours, and to about 0.03 electron. In our tests such counts followed large changes of a gradient, but not always those of about 10%.", "At Ti1, Ti2, In and N, a coarser mesh of k-points may change the gradient by up to a quarter, or by 0.04 × 10²¹ V/m² where it is small."]}, "run_times": {"this_property": ["r²SCAN single point with electric field gradients (8 atoms, 4,374 k-points): 15 s on 16 vCPUs (AMD EPYC).", "r²SCAN single point with electric field gradients (8 atoms, 2,205 k-points): 21 s on 4 vCPUs (AMD EPYC).", "r²SCAN single point (8 atoms, 1,024 k-points): 20 s on 4 vCPUs (AMD EPYC).", "Together these used 6.7 vCPU-minutes."]}}